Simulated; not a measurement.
{"conductor": "RuAl (CsCl type)", "boundary": "Σ5 (310)[001] symmetric tilt boundary", "disorientation_deg": 36.9, "guest": "Si in place of Al", "series": ["The resistance that guests add to the Σ5 (310)[001] symmetric tilt boundary of RuAl (CsCl type)", "The resistance that Si adds to conductors' grain boundaries"], "method": "Landauer transmission at zero bias between two semi-infinite perfect crystals, from plane-wave PAW DFT in our DFT code, in r²SCAN, PBEsol and LAK (the meta-GGA of Lebeda, Aschebrock and Kümmel), all on one structure. The junction's potential comes from a slab of 102 atoms, with about 15 Å or more of each crystal, k-points that span 38 Å or more, a Gaussian smearing of 0.1 eV and no search for lower electronic states. Each crystal's potential comes from a bulk run of its own. The plane waves fade out smoothly around 450 eV in r²SCAN, 360 eV in PBEsol and 570 eV in LAK. The conductance per area, G, is averaged over the electrons' energies at 300 K, with the atoms at rest, and is summed over 527 inequivalent k-points in r²SCAN, which the program refined. With G₁ and G₂ the perfect crystals' ballistic conductances, the specific resistance is 1/G − (1/G₁ + 1/G₂)/2, a formula that takes the arriving electrons' directions to be randomised. 1 fΩ m² is 10⁻¹⁵ Ω m². Those sizes and methods are of the cell with 3.55 guests per nm². The clean boundary has the same cutoffs, in its own repeat.", "structure_found_by": "The clean boundary is flat, ordered and at 0 K. 759 trials on interatomic potentials, ranked by the learned potential PET-MAD, proposed its forms, at the crystal's own composition. r²SCAN relaxed the best in a periodic bicrystal, whose boundaries are about 13 Å apart, and this is the lowest that ended soundly, or the simplest that ties with it. It was then set between two perfect crystals at r²SCAN's lattice, which were held at the offset of that bicrystal's grains, and r²SCAN relaxed the 18 Å between them again, in a slab with about 7 Å or more of each. At 1.18 guests per nm², a learned potential proposed the guest's sites, r²SCAN relaxed 7 of them, and the lowest sound one was taken. Each denser cell starts from that site in a smaller repeat, with no new search, so it needn't be the lowest form at its coverage, and whether it would form wasn't calculated. Every cell was relaxed as a bicrystal with guests at one of its two boundaries, whose grains could part and slide, and then between perfect crystals as the clean one was. The guests are an ordered array, and not a random one. The dilute guest had no moment over 0.1 μB, so no cell has spin.", "tests": "On 15 ordered grain boundaries in 11 conductors, 25 Å of each crystal in the slab changed the resistance by at most 0.5%. Relaxing a region about 10 Å thicker around each of those boundaries changed its resistance by at most 2%. As a second code, SIESTA with TBtrans repeated 200 of our smaller ordered boundaries in PBEsol, on the same structures and by the same formula. Of those, 95 had a guest, and 183 were drawn at random. It gave no result on 2 more. Our DFT code's whole resistance differed from SIESTA's by a median 1.3%, and by at most 20%. In seven null tests, in which the guest was the host's own atom in a shaken supercell, the resistance came within 1.5% of the clean boundary's, and our margin for a real change is twice that. Without the refined run, what the guests add in the main method moved by a median 0.2% of the clean boundary's resistance, and by at most 3%, in 51 cells of 19 cases. A null test at copper's coherent twin was then 3.6% off, so without that run the margin is 7% at a boundary that reflects under a tenth.", "lab_check": "We found no usable measurement of what a known amount of an impurity adds to a boundary's resistance. On elemental metals' clean boundaries this method missed its lab check, as in earlier studies, since real polycrystals resisted up to several times as much.", "the_dilute_site": {"about": "In r²SCAN, PBEsol and RPBE, on r²SCAN's structures, scaled to each method's lattice, at a fixed length and at 0 K. A negative energy favours the boundary over the guest's lowest such site in the bulk. In 20 tests, twice the area moved such an energy by about 0.04 eV on average (3 to 6% of the mean size), and by 0.2 eV at most. The lab check above isn't of these energies.", "sort": "in place of Al", "distance_from_the_boundary's_plane_A": 2.56, "segregation_energy_eV": {"r²SCAN": -0.28, "PBEsol": -0.27, "RPBE": -0.28}}, "by_coverage": [{"guests_per_nm2": 1.18, "guests'_spacing_along_their_rows_and_between_those_A": [8.9, 9.5], "doubts": ["Some of these results are doubtful; see the notes after them."], "results": {"r²SCAN": {"specific_resistance_fOhm_m2": 2.47, "conductance_per_fOhm_m2": 0.3093, "perfect_crystal's_ballistic_conductance_per_fOhm_m2": 1.31, "percent_of_channels_reflected": 76.3, "program's_estimate_of_the_k_sum's_error_in_the_conductance_percent": 0.6}, "PBEsol": {"specific_resistance_fOhm_m2": 2.32, "conductance_per_fOhm_m2": 0.3248, "perfect_crystal's_ballistic_conductance_per_fOhm_m2": 1.31, "percent_of_channels_reflected": 75.3, "program's_estimate_of_the_k_sum's_error_in_the_conductance_percent": 0.7}, "LAK": {"specific_resistance_fOhm_m2": 2.64, "conductance_per_fOhm_m2": 0.2935, "perfect_crystal's_ballistic_conductance_per_fOhm_m2": 1.3, "percent_of_channels_reflected": 77.4, "program's_estimate_of_the_k_sum's_error_in_the_conductance_percent": 0.6}}, "clean_boundary's_specific_resistance_fOhm_m2": {"r²SCAN": 2.39, "PBEsol": 2.24, "LAK": 2.57}, "added_resistance_fOhm_m2": {"r²SCAN": 0.08, "PBEsol": 0.07, "LAK": 0.07}, "added_as_percent_of_the_clean": {"r²SCAN": 3, "PBEsol": 3, "LAK": 3}, "agreement": "The change is within our margin of 3% in some of the methods.", "in_r²SCAN": {"guest's_neighbours_within_1.25_times_its_shortest_bonds_A": {"Ru": [2.35, 2.38, 2.38, 2.49, 2.49, 2.56, 2.56], "Al": [2.77, 2.8]}, "widening_over_the_clean_boundary_A": -0.02, "grains'_slide_from_the_start_A": 0.02, "largest_change_in_a_distance_under_3.5_A_from_the_start_A": 0.02, "guest's_Bader_charge_e": 0.72}, "notes_on_the_results": {"doubts": ["In r²SCAN and PBEsol and LAK this cell or the clean one lacks the second, refined self-consistent run, so their difference is less sure.", "In the transmission's longer slab r²SCAN leaves a force of 0.11 eV/Å on a relaxed atom."]}}, {"guests_per_nm2": 3.55, "guests'_spacing_along_their_rows_and_between_those_A": [3.0, 9.4], "doubts": ["Some of these results are doubtful; see the notes after them."], "results": {"r²SCAN": {"specific_resistance_fOhm_m2": 2.6, "conductance_per_fOhm_m2": 0.2969, "perfect_crystal's_ballistic_conductance_per_fOhm_m2": 1.31, "percent_of_channels_reflected": 77.3, "program's_estimate_of_the_k_sum's_error_in_the_conductance_percent": 0.7}, "PBEsol": {"specific_resistance_fOhm_m2": 2.45, "conductance_per_fOhm_m2": 0.3115, "perfect_crystal's_ballistic_conductance_per_fOhm_m2": 1.31, "percent_of_channels_reflected": 76.3, "program's_estimate_of_the_k_sum's_error_in_the_conductance_percent": 0.7}, "LAK": {"specific_resistance_fOhm_m2": 2.77, "conductance_per_fOhm_m2": 0.2823, "perfect_crystal's_ballistic_conductance_per_fOhm_m2": 1.3, "percent_of_channels_reflected": 78.3, "program's_estimate_of_the_k_sum's_error_in_the_conductance_percent": 0.8}}, "clean_boundary's_specific_resistance_fOhm_m2": {"r²SCAN": 2.39, "PBEsol": 2.24, "LAK": 2.57}, "added_resistance_fOhm_m2": {"r²SCAN": 0.21, "PBEsol": 0.2, "LAK": 0.2}, "added_as_percent_of_the_clean": {"r²SCAN": 9, "PBEsol": 9, "LAK": 8}, "agreement": "All 3 methods with a value have it raise the resistance, by 8% to 9%.", "in_r²SCAN": {"guest's_neighbours_within_1.25_times_its_shortest_bonds_A": {"Ru": [2.33, 2.37, 2.37, 2.48, 2.48, 2.54, 2.54], "Al": [2.78, 2.79]}, "widening_over_the_clean_boundary_A": -0.06, "grains'_slide_from_the_start_A": 0.09, "largest_change_in_a_distance_under_3.5_A_from_the_start_A": 0.15, "guest's_Bader_charge_e": "left out, as the program doubted its basins"}, "notes_on_the_results": {"doubts": ["In r²SCAN and PBEsol and LAK this cell or the clean one lacks the second, refined self-consistent run, so their difference is less sure.", "In the transmission's longer slab r²SCAN leaves a force of 0.11 eV/Å on a relaxed atom."]}}], "the_boundary": {"about": "In r²SCAN, for the clean boundary in the periodic bicrystal. A bond joins unlike atoms within 3.23 Å. An atom is disturbed if its neighbours lie, as a root mean square, over a tenth of the shortest bond from their places in either grain.", "lattice_constants_A": [2.983, 2.983, 2.983], "energy_J_m2": 1.424, "excess_volume_A3_per_A2": 0.25, "repeat's_area_A2": 28.1, "the_boundary's_plane_is": "no mirror or glide plane", "disturbed_atoms_per_nm2": 42.6, "net_bonds_missing_per_nm2": 21.3, "shortest_distances_A": {"bicrystal": {"Al–Al": 2.65, "Al–Ru": 2.41, "Ru–Ru": 2.57}, "bulk": {"Al–Al": 2.98, "Al–Ru": 2.58, "Ru–Ru": 2.98}}}, "structure_at_3.55_guests_per_nm2": {"guest's_place_among_the_atoms_between_counted_from_0": 14, "repeat_in_the_plane_A": [[2.983, 0.0, 0.0], [0.0, 9.4332, 0.0]], "lower_crystal": {"fills_the_heights_below_A": 3.131, "vectors_A": [[2.983, 0.0, 0.0], [0.0, 9.4332, 0.0], [0.0, -2.83, 0.9433]], "atoms_A": [["Ru", -1.491, 6.695, 4.546], ["Al", 0.001, 5.752, 6.433]]}, "atoms_between_A": [["Al", 0.001, 4.8, 3.606], ["Ru", 1.492, 0.092, 3.598], ["Al", 0.001, 1.979, 4.55], ["Ru", 1.492, 6.697, 4.526], ["Al", 0.001, 8.584, 5.493], ["Ru", 1.492, 3.865, 5.504], ["Al", 0.001, 5.771, 6.396], ["Ru", 1.492, 1.04, 6.448], ["Al", 0.001, 2.885, 7.378], ["Ru", 1.492, 7.628, 7.371], ["Ru", 1.492, 4.792, 8.32], ["Al", 0.001, 0.112, 8.306], ["Al", 0.001, 6.641, 9.243], ["Ru", 1.493, 2.04, 9.408], ["Si", 0.001, 3.947, 9.953], ["Ru", 1.493, 8.484, 10.178], ["Al", 0.001, 0.783, 11.046], ["Ru", 1.493, 5.541, 11.255], ["Al", 0.001, 7.596, 11.916], ["Ru", 0.001, 2.981, 12.075], ["Ru", 1.493, 0.893, 13.123], ["Al", 0.001, 5.388, 13.34], ["Ru", 1.493, 3.587, 14.128], ["Al", 0.001, 8.566, 14.4], ["Ru", 1.493, 6.582, 14.987], ["Al", 0.001, 1.797, 15.13], ["Al", 0.001, 4.709, 16.062], ["Ru", 1.493, -0.008, 16.138], ["Ru", 1.493, 2.824, 16.981], ["Al", 0.001, 7.494, 16.981], ["Ru", 1.493, 5.652, 17.937], ["Al", 0.001, 0.965, 17.994], ["Al", 0.001, 3.765, 18.877], ["Ru", 1.493, 8.474, 18.881], ["Al", 0.001, 6.59, 19.834], ["Ru", 1.493, 1.888, 19.851], ["Al", 0.001, -0.01, 20.772], ["Ru", 1.493, 4.705, 20.78]], "upper_crystal": {"fills_the_heights_above_A": 21.25, "vectors_A": [[-2.983, 0.0, 0.0], [0.0, -9.4332, 0.0], [0.0, 2.83, 0.9433]], "atoms_A": [["Ru", 1.493, 2.825, 17.005], ["Al", 0.001, 3.769, 18.892]]}}, "run_times": ["r²SCAN relaxation between two leads, in our DFT code (66 atoms): 15 s on one H200.", "r²SCAN relaxation of a bicrystal and its third vector, in our DFT code (156 atoms): 309 s on 32 vCPUs (Intel Xeon).", "r²SCAN relaxation of a bicrystal and its third vector, in our DFT code (156 atoms): 15 s on one H200.", "r²SCAN relaxation between two leads, in our DFT code, 2 runs (66 to 198 atoms): 49 to 350 s each on 32 vCPUs (AMD EPYC, AMD EPYC 9755).", "r²SCAN transmission in our DFT code, 2 runs (102 to 306 atoms): 42 to 274 s each on one H100.", "PBEsol transmission in our DFT code (306 atoms): 242 s on one H100.", "LAK transmission in our DFT code (306 atoms): 314 s on one H100.", "PBEsol transmission in our DFT code, 2 runs (102 atoms): 491 to 696 s each on 32 vCPUs (AMD EPYC, Intel Xeon).", "LAK transmission in our DFT code, 2 runs (102 atoms): 486 to 1,128 s each on 32 vCPUs (AMD EPYC, Intel Xeon).", "r²SCAN relaxation of a bicrystal and its third vector, in our DFT code, 2 runs (52 atoms): 48 to 591 s each on 16 vCPUs (AMD EPYC, Intel Xeon).", "r²SCAN transmission in our DFT code (102 atoms): 1,012 s on 32 vCPUs (Intel Xeon)."]}